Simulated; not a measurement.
{"formula": "Pb3(B3O7)(NO3)", "space_group": "Pnma", "property": "relaxed structure and ground state", "method": {"name": "BLYP", "program": "dft", "in_general": "The crystal is relaxed with density functional theory in a plane-wave PAW code, using BLYP, a GGA functional, with spin. DFT starts from a learned potential's guess (PET-MAD or PET-OMat) where that lies near the starting structure, and from the starting structure too where the guess goes far. A few collinear magnetic orders are tried wherever a moment survives, and the relaxation keeps the starting symmetry unless such an order lowers it. All this is at 0 K, for perfectly ordered crystals, without zero-point energy, spin–orbit coupling, a Hubbard U or long-range dispersion forces.", "caveats": ["Spin–orbit coupling, which is left out, may narrow this gap. In our tests on 186 insulators with lead, pooled over methods from PBE and r²SCAN to hybrids and G₀W₀, it took 0.3 eV off the gap in the median, and up to 1.4."]}, "values": {"volume_Å3_per_atom": 15.4, "density_g_per_cm3": 5.25, "formation_energy_eV_per_atom": -1.668, "band_gap_eV": 3.1, "least_direct_gap_eV": 3.13, "magnetic_order": "none"}, "structure": {"cell": {"a": 10.908, "b": 8.352, "c": 11.493}, "sites": [["Pb", "4c", 0.2296, 0.25, 0.049], ["Pb", "8d", 0.0748, 0.5285, 0.7686], ["B", "4c", 0.1627, 0.25, 0.3133], ["B", "8d", 0.1338, 0.103, 0.5028], ["N", "4c", 0.4048, 0.25, 0.5872], ["O", "4c", 0.0581, 0.25, 0.2288], ["O", "4c", 0.1166, 0.25, 0.5607], ["O", "4c", 0.2802, 0.25, 0.2453], ["O", "4c", 0.4045, 0.25, 0.698], ["O", "8d", 0.0925, 0.6179, 0.0324], ["O", "8d", 0.1298, 0.5355, 0.5671], ["O", "8d", 0.1572, 0.1015, 0.3851]], "relaxed_in": "BLYP", "starting_structure": "a measured one from the Crystallography Open Database", "before_relaxation": {"space_group": "Pnma", "cell": {"a": 10.348, "b": 7.891, "c": 11.212}, "sites": [["Pb", "4c", 0.2237, 0.25, 0.0362], ["Pb", "8d", 0.0867, 0.5191, 0.7647], ["B", "4c", 0.1539, 0.25, 0.3043], ["B", "8d", 0.1232, 0.0974, 0.4963], ["N", "4c", 0.3838, 0.25, 0.5942], ["O", "4c", 0.0437, 0.25, 0.2223], ["O", "4c", 0.1002, 0.25, 0.5538], ["O", "4c", 0.2734, 0.25, 0.2332], ["O", "4c", 0.3616, 0.25, 0.7012], ["O", "8d", 0.1024, 0.6151, 0.0377], ["O", "8d", 0.1209, 0.5484, 0.561], ["O", "8d", 0.1527, 0.0952, 0.3767]]}}, "measured": ["Measured at an unlisted temperature: a = 10.348 Å, b = 7.891 Å and c = 11.212 Å (Song et al., Inorganic Chemistry, 2013; COD 4335616). The relaxed volume is 14.4% larger. In the measured cell, the relaxed fractional coordinates put the farthest atom 0.45 Å from its measured place."], "notes_on_the_results": {"notes": ["Relaxed Pb₃(B₃O₇)(NO₃): space group Pnma, 68 atoms in the primitive cell, 15.40 Å³ per atom, 5.25 g/cm³", "Neighbours: Pb1 has 4 O (1 at 2.32, 2 at 2.37 and 1 at 2.79 Å) [PbO₄, all to one side, with angles of 56, 76, 98 and 112°]. Pb2 has 4 O (3 at 2.35 to 2.45 and 1 at 3.00 Å) [distorted PbO₃ trigonal pyramid; 3 more O at 3.13 to 3.17 Å]. B1 has 4 O (2 at 1.49 and 2 at 1.50 Å). B2 has 3 O (1 at 1.37, 1 at 1.38 and 1 at 1.41 Å). N has 3 O at 1.27 Å. O1 has 1 B at 1.50 Å and 3 Pb (2 at 2.35 and 1 at 2.79 Å). O2 and O7 have 2 B at 1.38 to 1.49 Å (121 to 123° apart). O3 has 1 B at 1.50 Å and 3 Pb (1 at 2.32 and 2 at 2.45 Å). O4 has 1 N at 1.27 Å and 2 Pb at 3.00 Å. O5 has 1 N at 1.27 Å. O6 has 1 B at 1.37 Å and 2 Pb at 2.37 and 2.39 Å. The shortest Pb–B distance is 3.12 Å and Pb–Pb 3.70 Å.", "DFT ends in this structure from a learned potential's guess, which lay near the starting structure.", "Formation energy: −1.668 eV per atom, from fcc Pb (space group Fm-3m), α-rhombohedral B (space group R-3m), N₂ molecules and O₂ molecules.", "Magnetism: no moments survive from a start with parallel spins.", "Band gap (BLYP): 3.10 eV, indirect, from Γ to the zone-boundary point k = (0.5, 0, 0.5). The least direct gap is 3.13 eV, at Γ. Spin–orbit coupling, which is left out, may narrow this gap. In our tests on 186 insulators with lead, pooled over methods from PBE and r²SCAN to hybrids and G₀W₀, it took 0.3 eV off the gap in the median, and up to 1.4. Here k is in the reciprocal axes of the conventional cell."]}, "run_times": {"this_calculation": ["The learned potential PET-MAD, first guess at the structure, which DFT may not use (68 atoms): 22 s on 4 vCPUs (Intel Xeon).", "BLYP single point (68 atoms, 12 k-points, spin-polarised): 29 s on 16 vCPUs (Intel Xeon).", "BLYP relaxation, 2 runs (68 atoms): 28 s (54 k-points, 2 steps) and 59 s (12 k-points, 12 steps) on 16 vCPUs (Intel Xeon).", "BLYP single point with band energies, 2 runs (68 atoms, 12 k-points): 20 s (bands at 26 k-points) and 31 s (bands at 48 k-points) on 16 vCPUs (AMD EPYC).", "Together these used 46 vCPU-minutes."]}}